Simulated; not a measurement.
{"material": "amorphous Ta₅₅Nb₄₅ oxide", "nominal_atomic_percent": {"Nb": 12.86, "O": 71.43, "Ta": 15.71}, "how_its_cells_were_made": "The learned potential PET-MAD-S 1.6 cooled 6 melts of about 98 atoms (starting temperature 3900 to 4400 K) at 86 to 97 K/ps, with its pressure corrected to DFT's, to 45% of their starting temperature, and then to 300 K in a few ps. VASP, in r²SCAN+rVV10 without spin, then relaxed each glass's atoms and volume at 0 K. Springs kept the hot anions from pairing. So fast a quench leaves more disorder than a real glass has, and the composition may really crystallise or unmix.", "cell": "Number 6 of 6. One cell's values scatter about the glass's.", "atoms_in_the_cell": {"Nb": 13, "O": 70, "Ta": 15}, "structure": {"method": "A learned potential's quench, last relaxed in r²SCAN+rVV10 by our DFT code.", "cubic_cell_side_angstrom": 11.631, "positions_angstrom": {"Nb": [[2.25, 11.54, 3.22], [3.78, 8.35, 4.17], [5.85, 3.75, 3.95], [7.41, 9.23, 4.36], [10.81, 6.56, 0.82], [2.22, 2.27, 0.28], [6.77, 3.63, 9.16], [10.0, 4.21, 9.69], [9.19, 1.23, 9.94], [5.13, 6.35, 10.93], [5.58, 0.9, 11.13], [10.81, 1.33, 4.65], [3.54, 7.3, 7.38]], "O": [[7.56, 4.21, 5.62], [2.35, 3.56, 1.59], [10.33, 3.84, 6.51], [6.06, 4.95, 7.86], [7.29, 8.52, 2.41], [3.08, 5.67, 6.47], [0.38, 6.37, 6.07], [10.13, 8.42, 6.8], [10.01, 11.32, 10.65], [5.56, 9.02, 4.68], [7.26, 10.9, 3.5], [5.27, 7.19, 6.59], [10.79, 3.27, 3.9], [5.19, 5.02, 5.23], [9.05, 6.4, 1.78], [2.36, 6.56, 8.8], [1.36, 4.66, 3.77], [4.34, 11.63, 3.37], [3.73, 1.32, 11.19], [6.94, 2.5, 7.6], [0.07, 4.87, 9.13], [9.37, 8.68, 4.08], [7.45, 9.15, 11.39], [7.25, 6.94, 4.43], [2.43, 0.34, 5.06], [1.41, 3.77, 6.0], [3.37, 6.55, 3.96], [6.33, 1.92, 3.99], [6.99, 4.65, 2.77], [2.65, 9.63, 3.54], [11.25, 4.79, 1.63], [2.6, 0.84, 1.69], [0.69, 10.66, 2.37], [5.96, 1.67, 1.25], [5.77, 10.87, 1.11], [11.31, 7.87, 2.01], [5.13, 10.94, 10.11], [0.81, 6.32, 11.39], [6.35, 5.06, 10.47], [10.62, 2.52, 10.29], [8.65, 4.35, 8.28], [0.8, 1.55, 3.46], [7.93, 9.8, 6.09], [6.17, 6.75, 1.01], [3.51, 5.6, 11.09], [10.19, 5.97, 4.44], [4.61, 8.52, 2.33], [2.92, 8.31, 5.95], [9.02, 1.75, 5.3], [9.68, 9.97, 1.4], [4.99, 7.12, 9.19], [7.95, 6.95, 7.28], [3.64, 9.14, 8.3], [2.69, 1.58, 7.79], [9.25, 1.47, 8.11], [8.25, 3.04, 10.29], [9.15, 9.35, 9.18], [10.39, 11.27, 4.0], [0.4, 2.17, 0.89], [4.83, 8.44, 11.22], [9.76, 5.4, 11.0], [2.04, 3.52, 10.46], [0.18, 1.29, 6.14], [10.2, 8.0, 11.26], [5.62, 2.42, 9.94], [0.28, 8.79, 4.37], [4.26, 4.02, 3.18], [6.62, 9.2, 8.33], [3.65, 2.93, 5.34], [7.48, 0.61, 10.58]], "Ta": [[10.84, 9.68, 2.88], [1.68, 5.37, 10.06], [5.95, 0.49, 2.78], [3.07, 4.72, 4.86], [9.25, 9.58, 11.16], [8.57, 2.91, 6.71], [11.43, 4.71, 5.29], [5.9, 8.99, 1.11], [5.1, 9.22, 9.38], [2.18, 1.9, 6.18], [0.54, 3.38, 2.4], [10.79, 7.64, 5.24], [8.39, 8.76, 7.62], [7.42, 6.5, 2.52], [6.63, 5.87, 6.37]]}}, "density": {"method": "The volume that VASP's r²SCAN+rVV10 gave after the learned potential's quench.", "known_error": "It was 4% from the measured density (root mean square) in 45 oxide glasses and dense films.", "g_per_cm3": 5.32}, "thermal_conductivity": {"method": "Calculated by the harmonic theory of Allen and Feldman, in r²SCAN+rVV10 without spin, by our plane-wave PAW DFT code. That relaxed the cell's atoms again at its volume, to 0.003 eV/Å, and found its force constants by perturbation theory, at 500 eV and Γ. They were interpolated to 4×4×4 wavevectors, with the long-ranged forces of the Born charges. A mode's diffusivity sums its couplings to the others by the heat flux, and we gave that sum's delta function a Gaussian's standard deviation of 1.1 meV, which is four spacings of the lower half of the modes. The modes have Bose–Einstein statistics, and the structure is frozen at every temperature. Anharmonicity, the long free paths of sound waves, any electrons' heat and a film's interfaces are left out.", "known_error": "It usually reads low, and it failed its check on films. For about 55 bulk oxide glasses at room temperature, it gave a median 0.8 of the measured value, and 0.65 to 1.1 for eight in ten. About a quarter of those were measured as diffusivities, which we multiplied by our own heat capacities. For 19 oxide and nitride films the median was 0.8 too, but that range was 0.5 to 1.6, and it predicted the changes between one laboratory's films no better than assuming none. In–Zn and In–Ga–Zn oxides read 0.45 to 0.75, and no oxide of Hf or Zr could be checked. Other temperatures are nearly unchecked, and the cold values can be much lower still, as Si₃N₄'s was at 100 K.", "at_300_k_w_per_m_k": 0.587, "along_x_y_and_z_at_300_k_w_per_m_k": [0.578, 0.597, 0.586], "by_temperature_w_per_m_k": {"100 K": 0.314, "150 K": 0.419, "200 K": 0.493, "250 K": 0.547, "300 K": 0.587, "400 K": 0.64, "500 K": 0.67, "600 K": 0.689}}, "dielectric_response": {"method": "Perturbation theory in r²SCAN+rVV10 by our DFT code, on a shifted 2×2×2 mesh, with the ions' part from the harmonic modes at Γ. One soft mode can dominate that part in a cell.", "known_error": "These weren't themselves checked against measurements. In 356 oxide cells both constants were a median 2% above those of a method in VASP, whose static constant erred by about 25% against measured oxides. That one was 1.6 to 1.8 times too high for five of nine films with much La or Zr, and only 0.4 to 0.6 of the four highest measured constants, those of Nb₂O₅, SrTa₂O₆, LaLuO₃ and a bismuth borate.", "electronic_dielectric_constant": 3.96, "static_dielectric_constant": 20.7, "mean_born_charges_e": {"Nb": 6.21, "O": -2.43, "Ta": 5.97}}, "run_times": ["r²SCAN+rVV10 relaxation, perturbation theory with a field and Allen–Feldman sums in our DFT code (98 atoms): 598 s on 16 vCPUs (AMD EPYC)."]}